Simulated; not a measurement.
{"material": "amorphous SiO₂/largely crystalline HfO₂ with an oxide layer of B, at 3.6×10¹⁴ cations/cm²", "family": "thinner and thicker dipole layers between amorphous silica and largely crystalline hafnia", "design": {"dopant": "B", "codopant": null, "share": 50, "cations": 4}, "added_cations_1e14_per_cm2": {"B": 3.63}, "method": "Learned potentials made this structure. NEP89 quenched the two films, and PET-MAD relaxed them, and then, with every mass set to 25 u, melted the middle of the stack at 5000 K, held it at 3200 K for 4.5 ps, cooled it to 1400 K in 9 ps and then to 100 K, and relaxed it. r²SCAN at 500 eV (PAW, Γ point, dipole correction) then relaxed it for up to 12 steps, towards 0.12 eV/Å. Atoms tagged 0 stayed where the potentials put them, and those tagged 2 moved as one body. The undoped stacks' and crystalline oxides' values were calculated beforehand in the DFT code, with the same PAW files. A threshold shift is the vacuum step of a blank, which is the same stack with a layer of HfO₂, less this stack's. The blank's layer has as many cations as this one. What HSE06 adds to the blank is taken from a blank with eight. No cell was tested for whether bonds still join the silica to the hafnia.", "check_against_measurements": "At this dose the method failed its check. With La, Al and Y, mean shifts from the blank were 0.165 V off, where predicting no shift gives 0.166, though the three came out in the measured order. From the stack with no layer, which wasn't the check's zero, they were 0.05 V off. The measured values were interpolated or scaled from other doses, and the other elements and quantities are unchecked at this one. No measured shift was compared for B.", "limits": "There is no silicon channel, gate metal or fixed charge, and the layer was put at the interface by hand. The potentials have no explicit long-range electrostatics. PET-MAD's energies favour large dipoles more than r²SCAN's do, so it probably exaggerates differences between layers. The slab's free faces can set its gap. The melt's height is fixed by an assumed volume for each oxide, which the added thickness mostly repeats.", "note": "This is one small glass. Its step scatters from glass to glass by 0.6 to 1.2 V, depending on the layer, so only the mean of many is a prediction. A state's shares are as the DFT code divides it among the atoms, and another division would give other shares.", "zero_of_the_shifts": "The blank only adds HfO₂ to HfO₂, which should shift nothing, yet its vacuum step lies 0.21 ± 0.05 V from that of the stack with no layer, for an unknown cause. So the zero of these shifts is unsure by about that much, and those from the blank were mostly more negative than the measured ones. This layer's mean shift is negative from the blank and positive from the stack with no layer, so the calculation doesn't show which way it moves a threshold.", "threshold_shift_of_all_cells_V": {"mean": -0.098, "standard_error": 0.08, "cells": 127, "mean_from_the_stack_with_no_layer": 0.111}, "r2SCAN": {"vacuum_step_hafnia_less_silica_eV": -1.512, "slab_gap_eV": 3.771, "highest_filled_state_shares": {"Si": 0.0, "O": 0.95, "Hf": 0.05, "B": 0.0}, "lowest_empty_state_shares": {"Si": 0.0, "O": 0.48, "Hf": 0.51, "B": 0.01}, "threshold_shift_V": -0.046, "largest_force_left_eV_per_angstrom": 0.153, "dopants": {"B": {"effective_coordination_number": 2.94, "oxygen_bond_angstrom": 1.367, "share_of_its_oxygens_on_Si": 0.25, "share_of_its_oxygens_on_Hf": 0.75}}, "Si_O_Si_bridges": 41, "oxygens_on_one_Si": 14, "O_O_bonds": 0}, "structure_from_the_learned_potentials": {"cell_angstrom": [10.5, 10.5, 28.0], "elements": "Si O Si O Si O Si Si O O O Si O Si O O O Si O O O O Si O Si O O O O Si O O O O O O Si Si Si Si Si O O O O O Si O O O O O O O O O Si O O O Si Si O O O Si O Si O O Si Si O O Hf Hf O O Hf O Hf O O O O Hf Hf O Hf O Hf O O Hf O O O O O Hf O Hf O O O O Hf O O O O Hf O O Hf O O Hf Hf O O Hf O Hf Hf O Hf O O O Hf O O O Hf O O O O O O Hf Hf O O O O O O B B B O B", "tags": "0101000011111101111111011001100100101110100001111000001000010100110100101212211221211221122211122111212111112212111122111222121212212212221212221111111111", "positions_angstrom": [[3.743, 9.258, 7.445], [3.784, 1.008, 10.676], [0.996, 9.025, 6.604], [4.847, 1.828, 13.661], [5.669, 6.847, 7.611], [3.729, 0.395, 7.659], [1.188, 6.043, 6.284], [9.689, 3.949, 6.053], [7.45, 9.92, 12.452], [5.219, 9.362, 14.633], [0.595, 2.515, 11.599], [8.72, 1.31, 9.461], [1.323, 7.277, 10.234], [1.387, 3.728, 10.882], [6.398, 7.084, 9.036], [7.625, 5.529, 13.977], [4.352, 4.287, 13.738], [7.699, 4.753, 12.582], [2.503, 3.178, 9.88], [9.018, 0.107, 10.484], [6.76, 3.45, 12.765], [1.967, 4.674, 12.049], [3.985, 4.706, 6.406], [8.966, 1.554, 12.73], [2.891, 6.547, 15.819], [5.349, 4.508, 5.48], [6.988, 3.467, 7.314], [8.768, 2.669, 10.343], [2.907, 10.186, 12.92], [10.188, 5.199, 8.719], [9.614, 4.097, 7.68], [10.1, 9.696, 12.675], [8.946, 6.193, 9.003], [3.477, 3.138, 6.644], [0.291, 4.596, 10.069], [4.702, 2.614, 8.726], [5.183, 3.21, 12.866], [7.454, 8.303, 12.419], [3.958, 2.51, 10.156], [4.295, 1.884, 7.341], [9.501, 2.753, 11.796], [2.595, 9.152, 6.296], [4.532, 5.652, 7.656], [8.241, 4.316, 5.348], [0.747, 9.041, 8.214], [4.698, 3.308, 11.321], [10.077, 8.482, 13.732], [8.096, 7.85, 10.98], [8.492, 7.941, 13.688], [8.18, 1.117, 6.309], [0.695, 7.567, 5.937], [9.844, 1.242, 8.319], [0.072, 10.287, 6.116], [0.232, 5.026, 5.467], [1.879, 9.74, 10.633], [2.716, 5.594, 5.881], [6.854, 4.629, 6.162], [5.634, 1.477, 6.529], [7.288, 1.22, 8.72], [9.226, 4.184, 12.461], [9.772, 1.103, 6.667], [8.884, 0.078, 12.094], [5.046, 8.304, 7.109], [3.22, 8.6, 8.838], [7.351, 5.454, 11.125], [7.687, 6.606, 9.994], [6.85, 6.189, 6.672], [1.716, 8.637, 9.458], [0.929, 5.877, 7.895], [10.278, 2.436, 5.869], [3.274, 10.154, 11.359], [7.044, 1.832, 7.224], [3.552, 7.722, 14.935], [2.97, 3.12, 20.64], [3.317, 3.051, 18.443], [1.721, 6.612, 22.226], [5.824, 4.867, 22.65], [0.097, 9.029, 15.179], [1.249, 0.867, 16.344], [0.575, 4.863, 22.652], [1.722, 3.114, 22.226], [4.218, 1.252, 19.008], [8.219, 3.114, 20.64], [9.188, 1.34, 19.004], [7.15, 5.275, 17.288], [9.633, 8.362, 21.122], [6.971, 3.115, 22.226], [3.843, 8.352, 18.877], [0.197, 4.729, 17.286], [0.577, 8.363, 22.646], [4.384, 8.366, 21.122], [5.498, 10.116, 20.836], [1.917, 4.709, 18.308], [7.603, 6.42, 15.737], [1.86, 1.63, 18.065], [0.576, 1.365, 22.649], [8.218, 6.618, 20.639], [9.307, 8.382, 18.694], [3.235, 10.441, 16.414], [1.866, 6.633, 11.997], [3.018, 4.868, 22.598], [3.02, 10.164, 18.433], [0.247, 6.611, 20.836], [9.861, 6.218, 16.332], [2.21, 1.63, 14.703], [1.133, 9.678, 17.693], [7.45, 0.591, 18.942], [6.627, 2.225, 18.26], [0.249, 3.115, 20.836], [2.968, 10.114, 20.638], [3.75, 3.155, 16.527], [9.634, 4.863, 21.123], [9.59, 4.7, 18.925], [4.377, 4.777, 19.062], [2.925, 3.542, 14.853], [5.892, 7.271, 15.447], [8.268, 1.368, 22.598], [1.72, 10.113, 22.223], [3.899, 0.306, 14.463], [0.608, 3.05, 16.119], [1.815, 7.093, 17.017], [9.634, 1.365, 21.122], [5.826, 1.365, 22.651], [6.97, 6.615, 22.225], [7.797, 3.793, 18.374], [3.018, 8.365, 22.596], [3.251, 6.362, 18.531], [3.018, 1.366, 22.591], [4.046, 6.0, 16.782], [8.265, 4.866, 22.594], [4.384, 4.866, 21.123], [9.73, 1.144, 16.111], [8.269, 8.365, 22.598], [8.218, 10.116, 20.641], [10.496, 8.139, 16.953], [5.498, 3.115, 20.838], [2.969, 6.615, 20.639], [5.827, 8.368, 22.649], [2.054, 5.347, 15.123], [0.245, 10.114, 20.836], [3.711, 7.163, 12.141], [4.386, 1.365, 21.12], [6.972, 10.115, 22.227], [5.497, 6.617, 20.835], [0.562, 7.304, 13.273], [7.091, 9.332, 18.173], [5.978, 7.66, 12.498], [8.374, 8.186, 16.594], [8.941, 3.395, 16.736], [8.177, 8.594, 17.897], [4.755, 8.004, 11.956], [4.932, 8.1, 15.015], [4.585, 9.164, 11.258], [9.81, 2.46, 16.258]]}, "structure_after_r2SCAN": {"cell_angstrom": [10.5, 10.5, 28.0], "elements": "Si O Si O Si O Si Si O O O Si O Si O O O Si O O O O Si O Si O O O O Si O O O O O O Si Si Si Si Si O O O O O Si O O O O O O O O O Si O O O Si Si O O O Si O Si O O Si Si O O Hf Hf O O Hf O Hf O O O O Hf Hf O Hf O Hf O O Hf O O O O O Hf O Hf O O O O Hf O O O O Hf O O Hf O O Hf Hf O O Hf O Hf Hf O Hf O O O Hf O O O Hf O O O O O O Hf Hf O O O O O O B B B O B", "tags": "0101000011111101111111011001100100101110100001111000001000010100110100101212211221211221122211122111212111112212111122111222121212212212221212221111111111", "positions_angstrom": [[3.743, 9.258, 7.445], [3.736, 1.148, 10.711], [0.996, 9.025, 6.604], [4.79, 1.907, 13.507], [5.669, 6.847, 7.611], [3.729, 0.395, 7.659], [1.188, 6.043, 6.284], [9.689, 3.949, 6.053], [7.283, 10.058, 12.304], [5.263, 9.975, 14.86], [0.514, 2.574, 11.583], [8.713, 1.4, 9.435], [1.38, 7.364, 10.364], [1.356, 3.793, 10.947], [6.398, 7.084, 9.036], [7.568, 5.721, 13.956], [4.323, 4.41, 13.681], [7.665, 4.885, 12.603], [2.52, 3.336, 9.957], [8.972, 0.217, 10.462], [6.739, 3.588, 12.834], [1.861, 4.677, 12.233], [3.985, 4.706, 6.406], [8.792, 1.712, 12.665], [2.703, 7.246, 15.613], [5.349, 4.508, 5.48], [6.988, 3.467, 7.314], [8.752, 2.796, 10.268], [2.738, 10.382, 12.901], [10.188, 5.199, 8.719], [9.614, 4.097, 7.68], [9.948, 9.884, 12.617], [8.946, 6.193, 9.003], [3.477, 3.138, 6.644], [0.306, 4.692, 10.111], [4.702, 2.614, 8.726], [5.164, 3.316, 12.833], [7.324, 8.443, 12.303], [3.969, 2.624, 10.161], [4.295, 1.884, 7.341], [9.423, 2.875, 11.754], [2.595, 9.152, 6.296], [4.532, 5.652, 7.656], [8.241, 4.316, 5.348], [0.747, 9.041, 8.214], [4.764, 3.454, 11.264], [9.861, 8.674, 13.651], [8.051, 7.928, 10.931], [8.288, 8.144, 13.635], [8.18, 1.117, 6.309], [0.695, 7.567, 5.937], [9.844, 1.242, 8.319], [0.072, 10.287, 6.116], [0.232, 5.026, 5.467], [1.82, 9.904, 10.527], [2.716, 5.594, 5.881], [6.854, 4.629, 6.162], [5.634, 1.477, 6.529], [7.288, 1.22, 8.72], [9.191, 4.3, 12.461], [9.772, 1.103, 6.667], [8.723, 0.236, 12.042], [5.046, 8.304, 7.109], [3.22, 8.6, 8.838], [7.325, 5.53, 11.127], [7.688, 6.644, 9.979], [6.85, 6.189, 6.672], [1.719, 8.677, 9.478], [0.929, 5.877, 7.895], [10.278, 2.436, 5.869], [3.154, 10.307, 11.353], [7.044, 1.832, 7.224], [3.437, 8.531, 14.943], [2.271, 3.685, 20.504], [2.84, 3.627, 18.247], [1.022, 7.177, 22.09], [5.126, 5.432, 22.514], [-0.195, 9.287, 15.074], [0.95, 1.491, 16.068], [-0.124, 5.428, 22.517], [1.023, 3.679, 22.09], [3.619, 1.792, 18.895], [7.521, 3.679, 20.505], [8.259, 1.969, 18.837], [6.811, 5.59, 17.099], [8.934, 8.927, 20.986], [6.273, 3.68, 22.091], [3.264, 8.932, 18.792], [-0.36, 5.053, 17.245], [-0.122, 8.928, 22.511], [3.685, 8.931, 20.986], [4.8, 10.681, 20.701], [1.391, 5.299, 18.117], [7.351, 6.759, 15.629], [1.319, 2.271, 17.85], [-0.122, 1.93, 22.513], [7.52, 7.183, 20.504], [8.819, 8.952, 18.628], [2.826, 10.992, 16.347], [1.768, 6.706, 12.183], [2.319, 5.433, 22.462], [2.415, 10.712, 18.332], [-0.452, 7.176, 20.701], [9.55, 6.632, 16.314], [2.06, 2.144, 14.474], [0.617, 10.276, 17.523], [6.564, 1.045, 18.829], [5.866, 2.704, 18.026], [-0.45, 3.68, 20.7], [2.269, 10.679, 20.503], [3.163, 3.833, 16.345], [8.935, 5.428, 20.987], [8.994, 5.146, 18.83], [3.793, 5.338, 18.936], [2.612, 4.114, 14.513], [5.676, 7.653, 15.245], [7.57, 1.933, 22.462], [1.021, 10.678, 22.088], [3.671, 0.607, 14.436], [0.179, 3.594, 15.76], [1.513, 7.71, 16.724], [8.935, 1.93, 20.987], [5.127, 1.93, 22.516], [6.271, 7.18, 22.089], [7.312, 4.024, 18.214], [2.32, 8.93, 22.461], [2.739, 6.933, 18.352], [2.319, 1.932, 22.456], [3.716, 6.627, 16.691], [7.567, 5.431, 22.459], [3.685, 5.431, 20.987], [9.448, 1.585, 15.715], [7.57, 8.93, 22.462], [7.519, 10.681, 20.505], [10.116, 8.622, 16.887], [4.799, 3.68, 20.702], [2.27, 7.18, 20.504], [5.128, 8.933, 22.513], [2.144, 6.143, 14.563], [-0.454, 10.679, 20.701], [3.583, 7.312, 12.284], [3.687, 1.93, 20.985], [6.273, 10.68, 22.092], [4.799, 7.182, 20.699], [0.299, 7.483, 13.175], [6.619, 9.832, 17.936], [5.87, 7.781, 12.418], [8.02, 8.6, 16.499], [8.543, 3.68, 16.608], [7.75, 9.105, 17.754], [4.616, 8.127, 11.977], [4.87, 8.701, 15.041], [4.424, 9.277, 11.277], [9.431, 2.898, 15.93]]}, "run_times": ["melt and quench of 2 cells with the learned potential PET-MAD, 64 runs (154 atoms): 2,157 to 5,452 s each on 4 vCPUs (AMD EPYC, Intel Xeon).", "r²SCAN relaxation, 128 runs (154 atoms): 102 to 802 s each on 16 vCPUs (AMD EPYC, Intel Xeon).", "HSE06 single point, 4 runs (154 atoms): 323 to 417 s each on 16 vCPUs (AMD EPYC)."]}